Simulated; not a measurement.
{"formula": "RbIn4Br5", "space_group": "I4/m", "property": "spin–orbit splittings at the band edges", "method": {"name": "r²SCAN with spin–orbit coupling", "program": "dft", "known_error": "In our tests on 11 semiconductors with no atom heavier than tellurium, r²SCAN's split-off energies were typically 5% under the measured ones (in Carrier and Wei, arXiv:cond-mat/0403409), while its gaps are usually too narrow, and its spin splittings have had only one test against measurement (Sakano et al., arXiv:1205.3005)."}, "notes": ["The bands, and so the gap, were made self-consistent with spin–orbit coupling, with no atom moved.", "The crystal has an inversion, which with time reversal keeps every level twofold, so no band's spins are split.", "Coordinates of k are in the reciprocal axes of the conventional cell.", "The remaining notes are on the crystal's structure and ground state.", "The gap of a halide in r²SCAN+rVV10 is typically 25 to 35% too narrow, by our tests."], "values": {"r²SCAN_gap_without_the_coupling_eV": 1.9, "r²SCAN_gap_with_the_coupling_eV": 1.87, "valence_top_at": "zone-boundary point k = (0.5, 0, 0.5)", "conduction_bottom_at": "zone-boundary point k = (0.5, 0, 0.5)", "valence_spin_splitting_meV": 0, "valence_spin_splitting_coefficient_α_eV_Å": 0, "conduction_spin_splitting_meV": 0, "conduction_spin_splitting_coefficient_α_eV_Å": 0}, "structure": {"cell": {"a": 10.455, "c": 6.608}, "sites": [["Rb", "2a", 0, 0, 0], ["In", "8h", 0.2005, 0.3979, 0], ["Br", "2b", 0, 0, 0.5], ["Br", "8h", 0.0965, 0.6901, 0]], "relaxed_in": "r²SCAN+rVV10", "starting_structure": "a calculated one from the Alexandria database"}, "ground_state": {"method": "r²SCAN+rVV10", "program": "dft", "energy_above_hull_meV_per_atom": 70, "magnetic_order": "none"}, "notes_on_the_results": {"notes": ["Without the coupling, neither edge is a threefold level that lies clear of the other bands, so no split-off energy is given."]}, "run_times": {"this_property": ["r²SCAN single point, 2 runs (10 atoms): 8 s (32 k-points) and 13 s (108 k-points) on 4 vCPUs (Intel Xeon).", "r²SCAN single point with band energies, 2 runs (10 atoms, 32 k-points): 11 s (bands at 24 k-points) and 17 s (bands at 38 k-points) on 4 vCPUs (Intel Xeon).", "r²SCAN+SOC single point with band energies (10 atoms, 32 k-points, with a search for the band edges over many further k-points): 24 s on 16 vCPUs (Intel Xeon).", "Together these used 9.7 vCPU-minutes."]}}